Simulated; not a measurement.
{"formula": "MgSe", "space_group": "P6_3/mmc", "property": "band gap", "method": {"name": "HSE06, without phonons or spin–orbit coupling, but for the values that name the coupling", "program": "dft", "known_error": "In our tests on 150 semiconductors to which it gave 1 to 4 eV, HSE06 missed the measured gap by 0.3 eV on average, and was up to about 1 eV too narrow in ionic ones."}, "notes": ["The change that spin–orbit coupling makes to the gap is from HSE06 made self-consistent with it.", "In our tests on 16 gaps under 4 eV, HSE06 with the coupling was 0.2 eV narrower than measured on average, and it can be 1 eV narrower in an ionic crystal."], "caution": "The crystal's structure or ground state is in some doubt; see the notes after the results.", "structure": {"cell": {"a": 3.846, "c": 6.416}, "sites": [["Mg", "2a", 0, 0, 0], ["Se", "2c", "1/3", "2/3", 0.25]], "relaxed_in": "r²SCAN", "starting_structure": "a calculated one from the Alexandria database"}, "values": {"band_gap_eV": 3.35, "gap_type": "indirect, but nearly direct", "valence_top_at": "Γ", "conduction_bottom_at": "K", "least_direct_gap_eV": 3.38, "least_direct_gap_at": "Γ", "band_gap_with_spin_orbit_eV": 3.21, "gap_type_with_spin_orbit": "indirect", "least_direct_gap_with_spin_orbit_eV": 3.24}, "measured": ["Measured on MgSe (zinc blende, F-43m): band gap 4.05 eV (300 K).", "Measured on MgSe (zincblende, F-43m): band gap 4.0 eV."], "ground_state": {"method": "r²SCAN", "program": "dft", "energy_above_hull_meV_per_atom": 24, "band_gap_eV": 3.13, "magnetic_order": "none"}, "notes_on_the_results": {"notes": ["The remaining notes are on the crystal's structure and ground state.", "The crystal lies 24 meV per atom above another structure of this formula, one from the Materials Project in space group P6_3mc.", "Another structure of this formula, a measured one (COD 9008673) in space group Fm-3m, lies 12 meV per atom below the crystal."]}, "run_times": {"this_property": ["HSE06 single point with band energies (4 atoms, 75 k-points, bands at 3 k-points): 8 s on 16 vCPUs (AMD EPYC).", "r²SCAN+SOC single point with band energies (4 atoms, 75 k-points, with a search for the band edges over many further k-points): 7 s on 4 vCPUs (AMD EPYC).", "HSE06+SOC single point with band energies (4 atoms, 75 k-points, bands at 1 k-point): 30 s on 16 vCPUs (AMD EPYC).", "Together these used 11 vCPU-minutes."]}}